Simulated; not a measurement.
{"material": "amorphous SnO₂", "defect": "Mn in place of Sn", "method": "These results are calculated by density functional theory, in the hybrid HSE06 unless a key names another functional. The film is modelled by 6 periodic cells, with no surface, which were chosen from 8 for a low energy and a wide gap. First the learned potential PET-MAD-S 1.6 quenched them from the melt at about 60 K/ps, with springs to keep hot anions from pairing. r²SCAN then aged each by keeping whichever of over 100 local disturbances lowered it, and r²SCAN+rVV10 relaxed it to zero stress. Plain r²SCAN then relaxed its atoms once more. Each site is a random Sn atom of a cell. The film only relaxes about the defect, and isn't melted or annealed with it, so an impurity that was there during growth may be bonded otherwise. Our plane-wave PAW DFT code relaxed each charge at fixed volume and spin, first in r²SCAN (500 eV) from distorted starts and from the neighbouring charges' structures, and then in HSE06 (450 eV) from the best of those, and at some sites also from the bond that two holes make in the cell with nothing added, at the k-point (¼, ¼, ¼), with Γ too for the band edges. Spin–orbit coupling and zero-point motion are left out. Charged cells have Kumagai and Oba's correction, and vertical levels that of Gake et al., both in our own code, with the film's dielectric constants from perturbation theory in r²SCAN, at Γ in one to three of its cells. A carrier that is trapped away from the defect gets a point charge of its own, even in a neutral cell. Where such a neutral has one pair and no spin, the defect's point charge is shifted by the dipole of the ions' moves. With a distant carrier the correction is rough, and can be off by more than the error stated below.", "known_error": "In our tests, mostly on vacancies, H and main-group guests in oxides and nitrides, a site's thermodynamic level in HSE06 moved by 0.05 eV in VASP at the same structures (root mean square), by 0.2 in a cell four times as large, and by 0.2 with 60% more starts, which moved a mean of six sites by 0.1. Most hardly moved, and a few by 1 eV or more. Those starts moved HSE06's vertical levels by 0.4 eV, and formation energies in both HSE06 and r²SCAN by 0.2, apart from two sites in Si₃N₄. Where we compared them, HSE06's gaps of such cells lay from about 1.5 eV under measured ones (SiO₂ and AlN) to about 1 over (Nb₂O₅), so whether a level near an edge is in a real film's gap isn't settled.", "check_against_measurements": "In HSE06, eleven vertical levels in amorphous oxides were 0.9 eV from measured absorption, photoemission and detrapping energies (root mean square), which misses our bar of 0.6, though an absorption also has the attraction that these leave out. The error in a change was 1.2 eV, against 2.1 for predicting none. HSE06's thermodynamic levels in two silicate glasses failed against redox potentials in melts: under 80% of pairs were in order, and changes were worse than predicting none. A melt compensates each charge and these cells don't, and the errors follow the defect's charge, by about 1 eV for each unit.", "definitions": "A level is the Fermi level at which two relaxed charges are equal in energy, whatever barrier lies between them. A vertical level keeps the atoms of its first charge, and has no attraction between electron and hole. Each method's edges are its own highest filled and lowest empty levels of the same cell with nothing added. They can be tail states, and they and the film's own traps can lie on the miscoordinated atoms that a fast quench leaves. U is the level at which a charge gains an electron less that at which it loses one. It is given only at sites where every carrier is on or beside the defect, and the spin on the Mn changes in both steps with no bond between anions made or broken, so its mean needn't be the difference of the mean levels. A carrier counts as spread if under about half of it lies in a sphere of 15 atoms' volume. So small a cell can't hold a shallow, hydrogen-like state. A state with no unpaired electron is spin-restricted. Each method has its own state of each charge, which is the lowest that it found before any correction, except that one with a spread carrier has to be 0.7 eV lower to count, and one with a carrier trapped elsewhere 0.5 eV. Charges that weren't tried can be lower, as the film itself can trap further carriers. A bond is any contact within 0.45 Å of the covalent radii's sum that no third atom bridges at over 80°. But two cations, or two anions, that have two N or O neighbours in common count as bonded only if they share a filled orbital near the gap. Formation energies have the Fermi level at the method's own valence edge, and exchange atoms with δ-Mn and grey Sn. They leave out what the glass itself gained, where undoing the defect shows a gain. If the Mn held all the change, its formal valence would be the charge plus 4. An atom's spin or share is that in its Voronoi cell. Where a state lists contacts between the film's cations, two that have an N or O neighbour in common appear only if they share a filled orbital near the gap. A real bond can be missing from that list.", "charges_tried": ["+1", "0", "−1", "−2"], "site": "3 of 6", "place_angstrom": [10.53, 4.81, 7.51], "bonds_of_the_Sn_that_was_there_in_r2scan": "O at 1.92, O at 2.03, O at 2.03, O at 2.11, O at 2.23, O at 2.29 Å", "the_host_cells_atoms_by_number_of_bonds_in_r2scan": {"O": {"2": 6, "3": 63, "4": 1}, "Sn": {"5": 7, "6": 26, "7": 2}}, "structure_before_relaxing_made_from_the_r2scan_host": {"lattice_angstrom": [[11.055, -0.029, 0.294], [-0.033, 10.935, 0.009], [0.3, 0.011, 10.992]], "positions_angstrom": {"O1": [2.7, 7.37, 2.91], "O2": [2.78, 3.49, 9.49], "O3": [1.18, 5.95, 7.77], "O4": [7.9, 0.56, 2.01], "O5": [6.84, 5.52, 5.98], "O6": [4.8, 1.74, 8.73], "O7": [2.61, 1.46, 0.22], "O8": [8.23, 10.65, 9.56], "O9": [5.56, 3.01, 2.91], "O10": [2.59, 2.99, 2.46], "O11": [0.61, 1.98, 4.52], "O12": [7.83, 2.96, 0.97], "O13": [1.97, 9.09, 0.44], "O14": [7.21, 7.08, 8.13], "O15": [4.06, 9.74, 4.47], "O16": [9.7, 3.33, 2.94], "O17": [9.35, 5.8, 1.51], "O18": [0.13, 1.37, 2.03], "O19": [7.12, 10.46, 4.66], "O20": [9.08, 8.6, 1.82], "O21": [4.28, 8.81, 1.6], "O22": [10.06, 2.0, 10.49], "O23": [0.79, 4.03, 0.92], "O24": [5.97, 6.22, 0.98], "O25": [1.01, 0.75, 8.56], "O26": [7.3, 2.16, 9.53], "O27": [8.16, 2.06, 5.32], "O28": [6.03, 9.34, 8.86], "O29": [4.52, 7.63, 10.32], "O30": [3.42, 7.42, 5.32], "O31": [0.66, 7.01, 1.48], "O32": [7.35, 5.45, 2.99], "O33": [8.42, 9.14, 6.77], "O34": [9.36, 4.67, 5.61], "O35": [11.0, 7.51, 10.44], "O36": [6.04, 3.33, 7.26], "O37": [6.68, 8.38, 2.82], "O38": [2.47, 0.24, 2.85], "O39": [9.8, 6.7, 7.44], "O40": [1.32, 10.71, 5.54], "O41": [7.27, 4.78, 9.84], "O42": [4.96, 6.11, 3.9], "O43": [10.12, 9.22, 8.73], "O44": [9.99, 0.81, 7.36], "O45": [6.08, 8.06, 5.68], "O46": [10.35, 4.78, 9.79], "O47": [9.61, 10.64, 4.34], "O48": [6.77, 0.32, 7.13], "O49": [5.82, 0.34, 11.05], "O50": [1.97, 8.74, 7.93], "O51": [0.37, 9.19, 2.78], "O52": [0.8, 8.02, 5.4], "O53": [0.29, 5.29, 3.59], "O54": [10.34, 10.58, 0.36], "O55": [3.63, 10.47, 9.78], "O56": [4.91, 3.15, 0.35], "O57": [4.92, 1.18, 5.28], "O58": [8.94, 3.64, 7.96], "O59": [3.32, 3.18, 4.81], "O60": [4.87, 0.6, 2.34], "O61": [3.58, 5.29, 1.36], "O62": [2.79, 1.67, 7.18], "O63": [4.0, 9.92, 7.06], "O64": [9.13, 7.14, 4.39], "O65": [0.76, 3.43, 7.0], "O66": [2.23, 6.09, 10.35], "O67": [4.82, 5.15, 9.44], "O68": [7.8, 7.72, 10.59], "O69": [3.83, 4.72, 6.84], "O70": [4.14, 7.02, 7.84], "Sn71": [6.36, 0.38, 9.14], "Sn72": [0.6, 0.09, 3.59], "Sn73": [5.4, 4.9, 2.38], "Sn74": [7.77, 3.66, 6.32], "Sn75": [5.52, 10.23, 5.81], "Sn76": [8.55, 0.24, 6.04], "Sn77": [9.24, 5.21, 3.61], "Sn78": [0.81, 7.29, 3.57], "Sn79": [3.79, 1.7, 3.6], "Sn80": [4.91, 6.32, 6.04], "Sn81": [0.67, 3.3, 2.94], "Sn82": [11.03, 5.66, 0.33], "Sn83": [9.44, 1.77, 1.52], "Sn84": [8.13, 9.8, 3.11], "Sn85": [8.03, 7.24, 6.11], "Sn86": [2.89, 7.26, 0.87], "Sn87": [6.24, 6.55, 9.92], "Sn88": [2.47, 9.07, 5.92], "Sn89": [3.48, 10.6, 0.98], "Sn90": [10.24, 0.2, 9.46], "Sn91": [7.72, 7.06, 1.58], "Sn92": [4.29, 2.73, 6.44], "Sn93": [2.8, 3.56, 0.54], "Sn94": [4.01, 8.82, 8.76], "Sn95": [5.76, 3.44, 9.37], "Sn96": [8.09, 8.77, 8.82], "Sn97": [11.02, 8.85, 1.03], "Sn98": [0.84, 1.53, 6.55], "Sn99": [8.79, 3.51, 10.0], "Sn100": [0.28, 7.73, 8.12], "Sn101": [2.98, 5.4, 8.56], "Sn102": [2.83, 1.33, 9.2], "Sn103": [4.58, 8.09, 3.49], "Sn104": [6.19, 1.75, 1.34], "Mn105": [10.53, 4.81, 7.51]}}, "gap_in_hse06_ev": 2.38, "gap_in_r2scan_ev": 1.26, "levels": [{"charges": "+1/0", "above_valence_edge_in_hse06_ev": 2.25, "below_conduction_edge_in_hse06_ev": 0.13, "above_valence_edge_in_r2scan_ev": 0.36, "notes_on_hse06": ["Here a carrier lies mainly on the film's atoms beyond the defect's first neighbours at charge +1, in a trap that the film has anyway or that the defect made."]}, {"charges": "0/−1", "above_valence_edge_in_hse06_ev": 1.47, "below_conduction_edge_in_hse06_ev": 0.9, "above_valence_edge_in_r2scan_ev": 1.21}, {"charges": "−1/−2", "above_valence_edge_in_hse06_ev": 3.83, "below_conduction_edge_in_hse06_ev": -1.45, "notes_on_hse06": ["Here it lies above the conduction edge, so charge −2 is at best metastable."]}, {"charges": "+1/−1", "above_valence_edge_in_hse06_ev": 1.86, "below_conduction_edge_in_hse06_ev": 0.52, "above_valence_edge_in_r2scan_ev": 0.78, "notes_on_hse06": ["Here a carrier lies mainly on the film's atoms beyond the defect's first neighbours at charge +1, in a trap that the film has anyway or that the defect made."]}], "vertical_levels": [{"from_charge": "0", "to_charge": "−1", "above_valence_edge_in_hse06_ev": 2.71, "below_conduction_edge_in_hse06_ev": -0.33, "notes_on_hse06": ["Here it lies within the conduction band."]}, {"from_charge": "−1", "to_charge": "0", "above_valence_edge_in_hse06_ev": 0.25, "below_conduction_edge_in_hse06_ev": 2.13}, {"from_charge": "−2", "to_charge": "−1", "above_valence_edge_in_hse06_ev": 2.53, "below_conduction_edge_in_hse06_ev": -0.15, "notes_on_hse06": ["Here it lies within the conduction band."]}], "u_by_charge_in_hse06_ev": {"−1": 2.36}, "states_in_hse06": [{"charge": "+1", "unpaired_electrons": 4, "carriers": "some trapped elsewhere in the film", "lowest_of_the_charges_tried_at_fermi_levels": "below 1.86 eV", "formation_energy_in_r2scan_ev": -0.43, "correction_included_in_hse06_ev": 0.06, "bonds_of_the_added_Mn": "O at 1.76, O at 1.91, O at 1.94, O at 1.98, O at 2.22 Å", "new_bonds_between_anions": ["O1–O30 at 1.45 Å"], "atoms_with_most_spin": [{"atom": "Mn105", "spin": 3.71}], "trapped_pairs": [{"what": "two holes, in a new bond", "mainly_on": [{"atom": "O1", "from_the_added_atom_angstrom": 5.2, "bonds": "O at 1.45, Sn at 2.09 Å"}, {"atom": "O30", "from_the_added_atom_angstrom": 4.6, "bonds": "O at 1.45, Sn at 2.12, Sn at 2.19 Å"}]}], "other_minima": [{"uncorrected_energy_over_this_in_hse06_ev": 1.0, "unpaired_electrons": 4}, {"uncorrected_energy_over_this_in_hse06_ev": 1.59, "unpaired_electrons": 2, "carriers": "on or beside the defect"}], "unpaired_electrons_tried_in_either_method": [0, 2, 4], "starts": {"HSE06": 3, "r²SCAN": 17}, "largest_force_ev_per_angstrom": 0.05, "relaxed_positions_of_atoms_that_moved_over_0.15_angstrom": {"O1": [2.55, 7.26, 4.02], "O15": [3.89, 9.63, 4.54], "O17": [9.44, 5.93, 1.59], "O21": [4.01, 8.61, 1.83], "O30": [2.97, 7.18, 5.4], "O31": [0.94, 7.01, 1.63], "O32": [7.35, 5.62, 2.99], "O33": [8.36, 8.92, 6.68], "O34": [9.08, 4.89, 5.52], "O37": [6.72, 8.48, 2.69], "O39": [9.81, 6.52, 7.62], "O45": [5.75, 8.12, 5.48], "O46": [10.35, 4.73, 10.01], "O52": [0.61, 8.11, 5.77], "O59": [3.47, 3.25, 4.75], "O64": [9.42, 7.15, 4.39], "O65": [0.66, 3.4, 7.15], "O70": [4.04, 7.07, 7.73], "Sn78": [0.47, 7.32, 3.88], "Sn85": [8.37, 6.9, 6.23], "Sn103": [4.88, 8.19, 3.56], "Mn105": [10.66, 4.74, 7.8]}}, {"charge": "0", "unpaired_electrons": 3, "carriers": "on or beside the defect", "formation_energy_in_r2scan_ev": -0.07, "bonds_of_the_added_Mn": "O at 1.69, O at 1.86, O at 1.86, O at 1.90, O at 1.95 Å", "atoms_with_most_spin": [{"atom": "Mn105", "spin": 2.88}], "other_minima": [{"uncorrected_energy_over_this_in_hse06_ev": 0.09, "unpaired_electrons": 3, "carriers": "some trapped elsewhere in the film"}, {"uncorrected_energy_over_this_in_hse06_ev": 0.65, "unpaired_electrons": 3, "carriers": "some away from the defect"}], "unpaired_electrons_tried_in_either_method": [1, 3], "starts": {"HSE06": 3, "r²SCAN": 12}, "largest_force_ev_per_angstrom": 0.012, "relaxed_positions_of_atoms_that_moved_over_0.15_angstrom": {"O3": [1.16, 5.82, 7.92], "O5": [6.86, 5.67, 6.02], "O14": [7.03, 7.0, 8.21], "O15": [3.83, 9.79, 4.53], "O21": [4.22, 8.81, 1.75], "O26": [7.32, 2.14, 9.36], "O27": [8.18, 2.21, 5.36], "O30": [3.32, 7.37, 5.42], "O33": [8.37, 8.78, 6.64], "O34": [9.17, 4.92, 5.46], "O39": [9.87, 6.46, 7.61], "O45": [5.79, 8.22, 5.44], "O58": [9.06, 3.78, 7.94], "O62": [2.71, 1.84, 7.2], "O64": [9.53, 7.12, 4.22], "O65": [0.51, 3.47, 7.01], "Sn76": [8.49, 0.36, 5.95], "Sn77": [9.28, 5.14, 3.41], "Sn78": [0.66, 7.28, 3.64], "Sn80": [4.95, 6.44, 6.13], "Sn85": [8.56, 6.9, 6.03], "Sn96": [8.0, 8.67, 8.69], "Sn103": [4.45, 8.09, 3.66], "Mn105": [10.67, 4.72, 7.97]}}, {"charge": "−1", "unpaired_electrons": 4, "carriers": "on or beside the defect", "lowest_of_the_charges_tried_at_fermi_levels": "above 1.86 eV", "formation_energy_in_r2scan_ev": 1.14, "correction_included_in_hse06_ev": 0.17, "bonds_of_the_added_Mn": "O at 1.76, O at 1.91, O at 1.95, O at 1.98, O at 2.21 Å", "atoms_with_most_spin": [{"atom": "Mn105", "spin": 3.71}], "unpaired_electrons_tried_in_either_method": [0, 2, 4], "starts": {"HSE06": 1, "r²SCAN": 13}, "largest_force_ev_per_angstrom": 0.006, "relaxed_positions_of_atoms_that_moved_over_0.15_angstrom": {"O5": [6.84, 5.66, 6.02], "O14": [7.06, 7.03, 8.19], "O15": [3.84, 9.79, 4.52], "O26": [7.33, 2.16, 9.38], "O30": [3.32, 7.38, 5.42], "O33": [8.35, 8.86, 6.64], "O34": [9.15, 4.92, 5.47], "O39": [9.85, 6.54, 7.56], "O45": [5.8, 8.21, 5.44], "O46": [10.38, 4.71, 9.93], "O58": [9.06, 3.76, 7.91], "O64": [9.49, 7.14, 4.25], "O65": [0.65, 3.39, 7.09], "Sn77": [9.26, 5.17, 3.45], "Sn78": [0.65, 7.29, 3.62], "Sn85": [8.5, 6.94, 6.06], "Sn96": [8.02, 8.69, 8.7], "Sn103": [4.44, 8.09, 3.65], "Mn105": [10.69, 4.75, 7.74]}}, {"charge": "−2", "unpaired_electrons": 5, "carriers": "on or beside the defect", "correction_included_in_hse06_ev": 0.59, "bonds_of_the_added_Mn": "O at 1.89, O at 2.08, O at 2.11, O at 2.13, O at 2.33 Å", "atoms_with_most_spin": [{"atom": "Mn105", "spin": 4.58}], "other_minima": [{"uncorrected_energy_over_this_in_hse06_ev": -0.4, "unpaired_electrons": 5, "carriers": "some away from the defect"}, {"uncorrected_energy_over_this_in_hse06_ev": -0.4, "unpaired_electrons": 3, "carriers": "some away from the defect"}], "unpaired_electrons_tried_in_either_method": [1, 3, 5], "starts": {"HSE06": 4, "r²SCAN": 14}, "largest_force_ev_per_angstrom": 0.017, "relaxed_positions_of_atoms_that_moved_over_0.15_angstrom": {"O3": [1.27, 5.98, 7.9], "O5": [6.83, 5.66, 6.03], "O15": [3.85, 9.8, 4.52], "O33": [8.32, 8.94, 6.64], "O34": [9.12, 4.91, 5.5], "O45": [5.81, 8.21, 5.43], "O46": [10.36, 4.72, 9.95], "O64": [9.46, 7.15, 4.27], "Sn78": [0.65, 7.29, 3.62], "Sn85": [8.46, 6.97, 6.08], "Sn103": [4.46, 8.09, 3.65], "Mn105": [10.68, 4.74, 7.64]}}]}